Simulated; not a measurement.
{"formula": "SrLa3P4", "space_group": "P2/c", "property": "electric field gradients and quadrupole couplings", "method": {"name": "r²SCAN+rVV10", "program": "dft", "known_error": "In our tests on 74 crystals, 83 quadrupole couplings of various elements lay typically 10% from the measured ones, and within 25% four times in five, though small ones can be far off."}, "notes": ["The gradients are for atoms at rest. Vzz is the tensor's principal value of largest size. A coupling is the size of eQVzz/h, for the isotope's tabulated quadrupole moment Q (Stone, IAEA, INDC(NDS)-0833, 2021). A site's number counts its element's sites in the structure's order."], "caution": "Some of these results are doubtful; see the notes after them.", "values": {"sites": {"Sr": {"Vzz_1e21_V_per_m2": 0.82, "asymmetry": 0.08, "isotope": "87Sr", "quadrupole_coupling_size_MHz": 6.02, "highest_NQR_line_MHz": 1.0}, "La1": {"Vzz_1e21_V_per_m2": 1.62, "asymmetry": 0.9, "Vzz_axis": "along b", "isotope": "139La", "quadrupole_coupling_size_MHz": 8.09, "highest_NQR_line_MHz": 1.58}, "La2": {"Vzz_1e21_V_per_m2": 4.66, "asymmetry": 0.07, "Vzz_axis": "towards a neighbouring P", "isotope": "139La", "quadrupole_coupling_size_MHz": 23.2, "highest_NQR_line_MHz": 4.97}, "La3": {"Vzz_1e21_V_per_m2": -4.65, "asymmetry": 0.56, "Vzz_axis": "towards a neighbouring P", "isotope": "139La", "quadrupole_coupling_size_MHz": 23.2, "highest_NQR_line_MHz": 4.8}, "P1": {"Vzz_1e21_V_per_m2": -0.56, "asymmetry": 0.85}, "P2": {"Vzz_1e21_V_per_m2": null}}}, "structure": {"cell": {"a": 7.441, "b": 8.594, "c": 7.445, "beta": 109.59}, "sites": [["Sr", "2e", 0, 0.1244, 0.25], ["La", "2e", 0, 0.6264, 0.25], ["La", "2f", 0.5, 0.3741, 0.25], ["La", "2f", 0.5, 0.8763, 0.25], ["P", "4g", 0.2513, 0.3806, 0.5064], ["P", "4g", 0.2613, 0.1307, 0.9973]], "relaxed_in": "r²SCAN+rVV10", "starting_structure": "a calculated one from the Alexandria database"}, "ground_state": {"method": "r²SCAN+rVV10", "program": "dft", "energy_above_hull_meV_per_atom": 94, "magnetic_order": "none"}, "notes_on_the_results": {"notes": ["In 10²¹ V/m², Vzz comes out as +0.52 (asymmetry 0.79) at P2. That isn't given as a value, since it changes much with the k-points.", "At La1, a coarser mesh of k-points changes the gradient by 10%.", "At Sr and P1, a coarser mesh of k-points may change the gradient by up to a quarter, or by 0.04 × 10²¹ V/m² where it is small.", "Where the asymmetry is near 1, Vzz's sign and axis say little."]}, "run_times": {"this_property": ["r²SCAN+rVV10 single point with electric field gradients, 2 runs (16 atoms): 18 s (192 k-points) and 25 s (432 k-points) on 16 vCPUs (AMD EPYC)."]}}